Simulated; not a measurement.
{"formula": "CsKTl2Te2", "space_group": "P-3m1", "property": "refractive index and optical absorption", "method": {"name": "r²SCAN+rVV10 by independent particles, moved to HSE06's gap, without excitons, local fields, phonons or spin–orbit coupling", "program": "dft", "known_error": "In our tests on 54 crystals with direct gaps over 1.2 eV, it missed the refractive index measured below the gap by 3% on average, while Abbe numbers were about a quarter too high, and absorption near the edge was often only half the measured."}, "notes": ["If p, d or f levels of Tl and Te form a band edge, spin–orbit coupling mixes them, which can brighten a weak or forbidden transition, though not one that parity forbids.", "The onsets share the error of HSE06's gap. In our tests on 56 compounds of Tl, Pb or Bi, HSE06 without spin–orbit coupling missed the measured gap by 0.5 eV on average, and was usually too wide.", "Coordinates of k are in the reciprocal axes of the conventional cell.", "The remaining notes are on the crystal's structure and ground state.", "The gap in r²SCAN+rVV10 is typically 20 to 30% too narrow, by our tests.", "With spin–orbit coupling a gap in r²SCAN+rVV10 is usually too narrow, so it needn't be nearer the real one than the gap without."], "caution": "Some of these results are doubtful; see the notes after them.", "values": {"refractive_index_at_long_wavelengths": 2.79, "electronic_permittivity": 7.76, "refractive_index_at_589_nm": 3.39, "refractive_index_at_589_nm_by_polarisation": {"across c": 3.47, "along c": 3.22}, "birefringence_at_long_wavelengths": 0.166, "birefringence_at_589_nm": 0.242, "abbe_number": null, "onset_of_direct_absorption_at_1_per_μm_eV": 2.28, "onset_above_band_gap_eV": 0.54, "onset_of_direct_absorption_at_10_per_μm_eV": 2.53, "direct_absorption_at_589_nm_per_μm": 0, "efficiency_of_an_ideal_solar_cell_0.5_μm_thick_by_direct_absorption_percent": 11.8}, "structure": {"cell": {"a": 5.785, "c": 7.894}, "sites": [["Cs", "1a", 0, 0, 0], ["K", "1b", 0, 0, 0.5], ["Tl", "2d", "1/3", "2/3", 0.2972], ["Te", "2d", "1/3", "2/3", 0.7129]], "relaxed_in": "r²SCAN+rVV10", "starting_structure": "a calculated one from the Alexandria database"}, "ground_state": {"method": "r²SCAN+rVV10", "program": "dft", "energy_above_hull_meV_per_atom": 22, "magnetic_order": "none"}, "notes_on_the_results": {"notes": ["Every transition is moved up by 0.27 eV, which makes the least direct gap 2.28 eV, as in HSE06. The band gap in HSE06 is 1.75 eV, and without phonons nothing is absorbed between the two.", "The transition across r²SCAN+rVV10's least direct gap, at a point near k = (0.31, 0.28, 0.5), is weak: its Kane energy 2|p|²/m is 0.86 eV, as a mean over polarisations (0.27 across c and 2.0 along c). The first transition at that point whose mean Kane energy is 1 eV or more lies 0.25 eV higher.", "The polarisations' onsets lie close together: their spread, from where one reaches 1 per μm to where all do, is 0.06 eV.", "Up to 9 eV, the mean ε₂, smoothed by 0.1 eV, has peaks of 13 at 2.9 eV, 17 at 3.7 eV and 4.1 at 6.3 eV.", "The mean index rises by 1.0645 from 656 to 486 nm, for an Abbe number of 2.2, which doesn't count, since the crystal absorbs at or near those wavelengths.", "Sunlight (AM1.5G) offers 21.1 mA/cm² above the band gap of 1.75 eV, of which a film 500 nm thick on a mirror, with no reflection at its front, absorbs 9.0 by direct transitions. With only the radiative loss of a perfect absorber with that gap, a film's efficiency would be 11.8%. With so indirect a gap a real film also absorbs with a phonon's help, as silicon does, and could be far more efficient.", "Spin–orbit coupling, which is left out, narrows the least direct gap by 0.59 eV, and may move the onsets by as much. The absorption at 589 nm could then be much stronger. A solar cell's efficiency could be far from this one."]}, "run_times": {"this_property": ["HSE06 single point with band energies (6 atoms, 48 k-points, bands at 9 k-points): 19 s on 16 vCPUs (Intel Xeon).", "r²SCAN+rVV10 single point with independent-particle optics (6 atoms, 100 k-points, 77 bands, k·p interpolation between the k-points): 47 s on 4 vCPUs (Intel Xeon).", "r²SCAN+rVV10 single point with independent-particle optics (6 atoms, 100 k-points, 1 k-point for the optics, 14 empty bands): 24 s on 4 vCPUs (Intel Xeon).", "Together these used 9.8 vCPU-minutes."]}}